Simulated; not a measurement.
{"formula": "AgAsSe", "space_group": "P2_1", "property": "orbital make-up of the electronic states", "method": {"name": "r²SCAN, with Löwdin's projections of the states", "program": "our DFT code", "known_error": "In our tests on 61 crystals, our DFT code and VASP agreed within 0.05 eV on a centre and 1 point on a share nine times in ten, but another choice of orbitals often changes a share by 10 to 60% of itself, and typically moves a centre by 0.1 eV, or by 0.3 for an early metal's d and 0.7 for a metal's p."}, "notes": ["Our DFT code projects the states on free atoms' orbitals, made orthogonal by Löwdin's method, and our own script averages over energy, so counts and shares are approximate.", "A shell's centre is the mean energy of the middle 80% of its filled states, over all its element's atoms, and its marks are the means around their 10% and 90% points. Its count includes its share of the bonds, so a formally empty shell has one too.", "Energies are from the Fermi level, and states are counted down to −12 eV, or −17 for As 4s, As 4p and Se 4p. A shell may have gaps between its marks, so its centre is a mean and needn't be a level. Weight in a distant band can pull a mark far out, and the centre too.", "Densities of states are of both spins, and are converged to about 5%, except beside narrow peaks and in dips. Those at the Fermi level are averaged over about 0.1 eV, so beside a steep edge they take in its tail.", "The rest of the states lies in shells that aren't named, such as most elements' outer s, or in no orbital, as between the atoms. Most metals' empty p shells aren't projected on, so their neighbours' counts and shares take in part of that weight.", "These states are calculated without spin–orbit coupling, which would split Se 4p.", "The remaining notes are on the crystal's structure and ground state.", "r²SCAN puts Cu's and Ag's filled d levels too high, so such a compound's gap is typically 0.6 to 1.1 eV too narrow, and can close."], "caution": "The crystal's structure or ground state is in some doubt; see the notes after the results.", "structure": {"cell": {"a": 4.782, "b": 3.822, "c": 7.853, "beta": 90.83}, "sites": [["Ag", "2a", 0.1452, 0, 0.3898], ["As", "2a", 0.329, 0.1382, 0.9854], ["Se", "2a", 0.3526, 0.2912, 0.6868]], "relaxed_in": "r²SCAN", "starting_structure": "a calculated one from the Alexandria database"}, "values": {"filled_shells": {"Ag 4d": {"electrons_per_atom": 9.8, "centre_eV": -4.09, "lower_mark_eV": -5.2, "upper_mark_eV": -2.7}, "As 4s": {"electrons_per_atom": 1.8, "centre_eV": -10.63, "lower_mark_eV": -14.5, "upper_mark_eV": -4.3}, "As 4p": {"electrons_per_atom": 3.1, "centre_eV": null, "lower_mark_eV": null, "upper_mark_eV": -1.2}, "Se 4p": {"electrons_per_atom": 4.6, "centre_eV": -3.11, "lower_mark_eV": -6.0, "upper_mark_eV": -0.8}}, "states_at_the_fermi_level_per_eV_per_atom": 0.017, "mean_states_per_eV_per_atom_in_ranges_from_the_fermi_level": {"−1.5 to 0 eV": 0.52, "−0.3 to 0 eV": 0.11, "0 to 0.3 eV": 0.007, "0 to 1.5 eV": 0.091}, "shares_at_the_fermi_level_percent": {"As 4p": 54, "Se 4p": 29, "As 4s": 7, "Ag 4d": 3, "the rest": 8}, "states_at_the_fermi_level_per_eV_per_atom_of_its_element": {"Ag 4d": 0.002, "As 4s": 0.003, "As 4p": 0.027, "Se 4p": 0.014}}, "ground_state": {"method": "r²SCAN", "program": "our DFT code", "energy_above_hull_meV_per_atom": 84, "magnetic_order": "none"}, "notes_on_the_results": {"notes": ["Part of As 4p lies far down, among the s bands, which pull its lower mark down to −9.3 eV, and can pull its centre too, which comes out at −3.62 eV, so neither is given as a value.", "Within 1.5 eV of the Fermi level the density of states, per eV and atom and averaged over about 0.1 eV, is highest (0.85) at −1.40 eV. Within 1.5 eV of the Fermi level it is lowest (0.007) at +0.10 eV.", "The remaining notes are on the crystal's structure and ground state.", "Another structure of this formula, one from the Materials Project in space group Pnma, lies 53 meV per atom below the crystal."]}, "run_times": {"this_property": ["Our DFT code, r²SCAN single point with density of states (6 atoms, 360 k-points, 2,142-point k-mesh for the density of states): 44 s on 16 vCPUs (AMD EPYC)."]}}